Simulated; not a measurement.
{"formula": "NaMnP2O7", "space_group": "P2_1", "property": "effective masses", "method": {"name": "r²SCAN+U without spin–orbit coupling or phonons, as the bare bands' conductivity masses, averaged over each edge's carriers at 300 K", "program": "The DFT code and BoltzTraP2 26.3.1"}, "notes": ["A carrier's mass is the harmonic mean over directions.", "The distance to the next band is the least at one k-point, among the states within 0.1 eV of the edge.", "A density-of-states mass is that of one band with both spins which would hold as many carriers.", "The moments are held in their order, which a real crystal may have lost at 300 K. Another order, even of nearly the same energy, can halve or double a heavy mass.", "Values are capped at 50 mₑ. A heavier mass is only rough, and the interpolation's noise can make it far too light.", "These masses can depend strongly on the U, and with the same U two codes differed by a quarter in one of our tests. Real carriers in such a crystal may hop as small polarons, which are left out.", "Coordinates of k are in the reciprocal axes of the conventional cell.", "The remaining notes are on the crystal's structure and ground state.", "In our tests on oxides, the gap in r²SCAN with a U missed measured ones by 0.5 eV on average, and was about as often too wide as too narrow.", "r²SCAN+U can choose the wrong magnetic order, or give one to a crystal that really has none."], "caution": "Some of these results are doubtful; see the notes after them.", "values": {"electron_mass_mₑ": 14, "electron_masses_by_direction_mₑ": {"at 4° from a": 8.2, "along b": 12, "at 4° from the normal to the ab plane": "over 50"}, "electron_density_of_states_mass_mₑ": 7.4, "effective_density_of_conduction_states_at_300_K_per_cm3": 5.1e+20, "conduction_bottom_at": "zone-boundary point k = (0, 0, 0.5)", "distance_to_the_next_conduction_band_of_its_spin_eV": 0.0, "distance_to_the_conduction_bottom_of_the_other_spin_eV": 2.18, "hole_mass_mₑ": 3.6, "hole_masses_by_direction_mₑ": {"at 21° from [101]": 2.4, "along b": 2.7, "at 4° from [10−1]": 25}, "hole_density_of_states_mass_mₑ": 3.9, "effective_density_of_valence_states_at_300_K_per_cm3": 1.9e+20, "valence_top_at": "Γ", "distance_to_the_next_valence_band_of_its_spin_eV": 0.25, "distance_to_the_valence_top_of_the_other_spin_eV": 0.79}, "structure": {"cell": {"a": 4.744, "b": 8.209, "c": 7.227, "beta": 109.67}, "sites": [["Na", "2a", 0.01, 0, 0.2465], ["Mn", "2a", 0.0101, 0.4201, 0.2293], ["P", "2a", 0.4036, 0.2275, 0.0149], ["P", "2a", 0.403, 0.1456, 0.6181], ["O", "2a", 0.2228, 0.3695, 0.0519], ["O", "2a", 0.215, 0.9912, 0.6076], ["O", "2a", 0.2647, 0.6062, 0.3255], ["O", "2a", 0.2633, 0.7377, 0.8661], ["O", "2a", 0.2802, 0.0612, 0.0271], ["O", "2a", 0.2882, 0.2411, 0.4313], ["O", "2a", 0.3652, 0.2632, 0.7866]], "relaxed_in": "r²SCAN+U (U = 1.7 eV on Mn)", "starting_structure": "a calculated one from the Open Quantum Materials Database"}, "ground_state": {"method": "r²SCAN+U", "program": "dft", "energy_above_hull_meV_per_atom": 0, "magnetic_order": "ferromagnetic"}, "notes_on_the_results": {"notes": ["Electrons, whose edge lies at the zone-boundary point k = (0, 0, 0.5): 8.16 mₑ at 4° from a, 12.2 along b and 96 at 4° from the normal to the ab plane, with a harmonic mean of 14.0. Their density-of-states mass, that of one band with both spins which would hold as many carriers as all their valleys do, is 7.44 mₑ. At the edge's own wavevector, the next band of its spin lies 0.12 eV higher. Among the states within 0.1 eV of the edge, that vertical distance falls to zero. The other spin's edge lies about 2.18 eV higher.", "The gap of these bands, 1.63 eV, is well under HSE06's, 3.23, but HSE06 can overstate the gaps of such compounds, so either may be the nearer."], "on_the_method": {"known_error": "We have no test on magnets or on bands as narrow as its electrons' and holes', whose masses depend strongly on the functional and the U, and whose real carriers often hop as small polarons."}}, "run_times": {"this_property": ["r²SCAN+U single point with band energies, 7 runs (22 atoms, 144 k-points, spin-polarised): from 26 s (bands at 1 k-point) to 2.8 min (bands at 320 k-points) on 16 vCPUs (Intel Xeon), summing to 10 min.", "BoltzTraP2, band interpolation and Boltzmann transport (22 atoms, 4 bands, 609 irreducible k-points): 22 s on 4 vCPUs (AMD EPYC).", "Together these used 2.8 vCPU-hours."]}}